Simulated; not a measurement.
{"formula": "Ti3NSe3", "space_group": "P2_1/m", "property": "band gap", "method": {"name": "HSE06, without phonons or spin–orbit coupling", "program": "dft", "known_error": "In our tests HSE06 left no gap in two magnets that are measured to have one of about 1 eV or more."}, "notes": ["The calculation keeps the crystal's symmetry, so it could miss a gap that needs orbitals or charges to order, or atoms to pair."], "caution": "The crystal's structure or ground state is in some doubt; see the notes after the results.", "structure": {"cell": {"a": 7.05, "b": 3.396, "c": 10.026, "beta": 91.29}, "sites": [["Ti", "2e", 0.088, 0.25, 0.3993], ["Ti", "2e", 0.1151, 0.25, 0.8166], ["Ti", "2e", 0.6971, 0.25, 0.385], ["N", "2e", 0.1157, 0.25, 0.6128], ["Se", "2e", 0.1325, 0.25, 0.1354], ["Se", "2e", 0.6261, 0.25, 0.6248], ["Se", "2e", 0.6311, 0.25, 0.1374]], "relaxed_in": "r²SCAN", "starting_structure": "a calculated one from the Alexandria database"}, "values": {"band_gap_eV": 0.0, "sizes_of_the_largest_moments_within_atomic_spheres_μB": {"Ti": 0.48}}, "ground_state": {"method": "r²SCAN", "program": "dft", "energy_above_hull_meV_per_atom": 107, "band_gap_eV": 0.0, "magnetic_order": "antiferromagnetic", "kind_of_order_is_decided_in_this_method": false}, "notes_on_the_results": {"notes": ["The bands touch, cross or nearly do, so any gap is under 0.05 eV.", "The band edges aren't followed once the gap has closed, so how far the bands overlap or have crossed is unknown.", "The remaining notes are on the crystal's structure and ground state.", "The magnetic order is undecided, since the lowest states are too close to rank with confidence. DFT often gives a metal weak moments that the real one lacks, so this one's may not be real."]}, "run_times": {"this_property": ["HSE06 single point with band energies, 2 runs (28 atoms, 32 k-points, bands at 11 k-points, spin-polarised): 3.1 to 6.1 min each on 32 vCPUs (Intel Xeon).", "PBEsol+U single point, 6 runs (28 atoms, 8 k-points, spin-polarised): 22 to 32 s each on 4 vCPUs (Intel Xeon), summing to 2.5 min.", "PBEsol+U search for the lowest filling of the orbitals (28 atoms, 8 k-points, spin-polarised, light settings): 63 s on 16 vCPUs (AMD EPYC).", "Together these used 5.4 vCPU-hours."]}}